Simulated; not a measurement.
{"material": "amorphous SiO₂/largely crystalline HfO₂ with an oxide layer of 75% Li and 25% Th", "family": "dipole layers between amorphous silica and largely crystalline hafnia", "design": {"dopant": "Th", "codopant": "Li", "share": 75}, "added_cations_1e14_per_cm2": {"Li": 5.44, "Th": 1.81}, "method": "Learned potentials made this structure. NEP89 quenched the two films, and PET-MAD relaxed them, and then, with every mass set to 25 u, melted the middle of the stack at 5000 K, held it at 3200 K for 4.5 ps, cooled it to 1400 K in 9 ps and then to 100 K, and relaxed it. r²SCAN at 500 eV (PAW, Γ point, dipole correction) then relaxed it for up to 12 steps, towards 0.12 eV/Å. Atoms tagged 0 stayed where the potentials put them, and those tagged 2 moved as one body. The undoped stacks' and crystalline oxides' values were calculated beforehand in the DFT code, with the same PAW files. A threshold shift is the vacuum step of a blank, which is the same stack with a layer of HfO₂, less this stack's.", "check_against_measurements": "This method missed its check: for six elements, differences between mean shifts were 0.32 V off, where 0.25 was allowed and predicting no change gives 0.44. That supports a large change's direction, and not its size. The other quantities are unchecked. No measured shift was compared for Li. No measured shift was compared for Th.", "limits": "There is no silicon channel, gate metal or fixed charge, and the layer was put at the interface by hand. The potentials have no explicit long-range electrostatics. PET-MAD's energies favour large dipoles more than r²SCAN's do, so it probably exaggerates differences between layers. The slab's free faces can set its gap. The melt's height is fixed by an assumed volume for each oxide, which the added thickness mostly repeats.", "note": "This is one small glass. Its step scatters from glass to glass by 0.6 to 1.2 V, depending on the layer, so only the mean of many is a prediction. A state's shares are as the DFT code divides it among the atoms, and another division would give other shares.", "zero_of_the_shifts": "The blank only adds HfO₂ to HfO₂, which should shift nothing, yet its vacuum step lies 0.26 ± 0.05 V from that of the stack with no layer, for an unknown cause. So the zero of these shifts is unsure by about that much, and those from the blank were mostly more negative than the measured ones.", "threshold_shift_of_all_cells_V": {"mean": -0.895, "standard_error": 0.072, "cells": 128, "mean_from_the_stack_with_no_layer": -0.631}, "r2SCAN": {"vacuum_step_hafnia_less_silica_eV": -2.008, "slab_gap_eV": 4.05, "highest_filled_state_shares": {"O": 0.94, "Si": 0.04, "Hf": 0.0, "Li": 0.02, "Th": 0.0}, "lowest_empty_state_shares": {"O": 0.39, "Si": 0.0, "Hf": 0.6, "Li": 0.0, "Th": 0.0}, "threshold_shift_V": 0.348, "largest_force_left_eV_per_angstrom": 0.073, "dopants": {"Li": {"effective_coordination_number": 3.0, "oxygen_bond_angstrom": 1.945, "share_of_its_oxygens_on_Si": 0.43, "share_of_its_oxygens_on_Hf": 0.64}, "Th": {"effective_coordination_number": 5.24, "oxygen_bond_angstrom": 2.308, "share_of_its_oxygens_on_Si": 0.4, "share_of_its_oxygens_on_Hf": 0.6}}, "Si_O_Si_bridges": 42, "oxygens_on_one_Si": 12, "O_O_bonds": 0}, "structure_from_the_learned_potentials": {"cell_angstrom": [10.5, 10.5, 28.0], "elements": "O O O O O O Si O O O O Si O Si O O O O O O Si Si O O O Si O O Si Si O O Si O O O Si Si O O O Si O Si O Si O O O O O Si Si Si O O Si Si O Si O Si O Si O O O Si O O O Si O Hf Hf O O Hf O Hf Hf O O Hf O O Hf O O O O O Hf Hf Hf O O O O O O Hf O Hf O O O Hf O Hf O Hf Hf Hf O O Hf O O O O O O Hf O O O O O O O O Hf O O O Hf Hf O O Hf Hf O O O Li Li O Li O Li O O Th Li Li O O Th", "tags": "011100101001001010101011100101000010110010110100011001110010010011011101122211221122222221111111222122221222111221111121211112221121122121222111111111111111111", "positions_angstrom": [[5.513, 0.102, 5.571], [9.829, 0.65, 9.913], [10.187, 6.511, 12.144], [5.914, 7.161, 10.582], [1.048, 9.253, 6.335], [4.401, 6.578, 8.459], [4.315, 3.49, 9.677], [0.268, 1.223, 5.53], [6.573, 2.466, 11.921], [9.171, 1.807, 7.516], [7.974, 6.078, 5.402], [3.248, 1.195, 14.889], [6.774, 4.021, 6.38], [9.333, 6.546, 8.144], [6.503, 0.314, 10.05], [2.059, 8.61, 8.648], [9.956, 8.781, 10.768], [5.366, 3.629, 8.462], [9.187, 6.57, 9.75], [2.837, 3.448, 9.022], [4.998, 7.758, 9.406], [8.251, 4.642, 6.18], [4.493, 4.505, 10.907], [7.94, 7.701, 12.018], [9.141, 0.11, 15.456], [6.03, 10.327, 8.585], [4.247, 4.987, 6.417], [4.105, 10.28, 14.536], [10.263, 1.562, 8.669], [2.341, 8.607, 10.232], [8.074, 7.434, 7.589], [4.642, 2.486, 6.163], [9.298, 1.867, 5.896], [9.106, 3.44, 5.458], [1.7, 9.991, 10.805], [2.879, 0.58, 6.07], [5.804, 1.315, 11.127], [1.244, 6.064, 11.884], [4.71, 0.629, 8.044], [7.489, 8.835, 5.475], [6.697, 0.117, 14.295], [4.408, 0.924, 6.454], [1.958, 7.334, 11.135], [5.371, 10.045, 13.54], [7.22, 0.104, 7.532], [7.577, 0.493, 15.594], [5.75, 8.758, 8.348], [9.016, 5.047, 7.57], [2.831, 7.26, 6.514], [3.893, 2.388, 13.992], [5.036, 0.373, 12.199], [1.318, 0.357, 6.45], [1.547, 7.996, 7.241], [1.56, 3.391, 10.138], [0.255, 3.006, 9.24], [1.848, 2.347, 11.303], [7.268, 7.373, 6.155], [4.265, 6.544, 6.837], [5.578, 8.528, 12.974], [5.257, 3.793, 6.849], [1.049, 0.831, 7.987], [6.354, 7.367, 12.121], [5.643, 7.14, 6.195], [7.098, 10.354, 5.92], [4.535, 1.991, 10.359], [3.959, 8.698, 10.247], [0.276, 7.023, 7.523], [0.039, 10.264, 11.075], [6.239, 6.01, 12.996], [1.321, 4.862, 10.822], [8.124, 0.929, 5.258], [9.273, 7.392, 11.145], [0.165, 7.582, 17.716], [0.485, 1.792, 22.311], [0.486, 7.047, 22.31], [5.738, 2.946, 22.733], [0.466, 2.392, 17.117], [5.885, 3.45, 16.945], [9.239, 8.197, 22.734], [9.236, 9.632, 21.206], [0.396, 0.902, 18.609], [0.612, 10.062, 17.083], [2.23, 8.195, 22.736], [7.485, 7.049, 22.315], [7.485, 0.543, 20.725], [3.984, 0.543, 20.723], [2.235, 4.381, 21.213], [5.736, 8.196, 22.742], [9.236, 5.755, 22.683], [5.651, 1.878, 18.355], [5.999, 4.194, 15.03], [2.315, 7.069, 18.922], [5.664, 8.434, 17.37], [2.2, 8.507, 17.455], [7.43, 0.769, 18.636], [9.312, 4.983, 19.011], [7.489, 3.269, 20.918], [3.985, 5.794, 20.728], [0.488, 5.786, 20.73], [7.247, 9.957, 16.898], [0.487, 3.26, 20.921], [3.985, 7.045, 22.314], [5.732, 0.505, 22.68], [2.234, 9.63, 21.204], [1.155, 5.124, 16.735], [0.485, 8.51, 20.911], [2.238, 5.753, 22.684], [5.737, 4.386, 21.209], [1.893, 7.851, 15.561], [3.948, 0.654, 18.562], [5.718, 7.072, 18.851], [5.735, 9.634, 21.21], [9.239, 4.384, 21.212], [7.431, 5.881, 18.677], [3.95, 7.23, 17.074], [6.017, 7.683, 15.558], [2.237, 3.293, 17.338], [5.765, 9.885, 19.088], [2.233, 2.942, 22.741], [3.481, 1.743, 16.479], [3.986, 3.268, 20.924], [7.264, 1.906, 16.317], [2.229, 4.531, 19.042], [4.016, 5.877, 18.573], [3.98, 9.682, 17.208], [9.234, 0.502, 22.678], [3.986, 8.517, 20.925], [0.485, 0.536, 20.726], [5.792, 4.562, 19.003], [9.138, 9.859, 18.919], [7.484, 5.795, 20.73], [2.309, 1.906, 18.813], [9.33, 8.909, 16.923], [9.236, 2.944, 22.738], [5.734, 5.754, 22.682], [4.046, 4.365, 17.112], [7.486, 1.799, 22.307], [0.644, 5.894, 18.62], [7.484, 8.517, 20.923], [2.234, 0.5, 22.677], [3.984, 1.795, 22.309], [0.617, 6.328, 15.085], [2.219, 9.893, 19.099], [7.893, 7.426, 17.462], [9.571, 7.778, 15.223], [9.263, 3.37, 17.519], [0.306, 1.116, 15.77], [10.352, 0.291, 12.532], [2.965, 0.974, 10.919], [9.476, 5.165, 14.863], [3.856, 7.597, 15.17], [9.042, 1.902, 18.728], [1.697, 0.989, 14.582], [5.145, 3.889, 12.966], [0.038, 9.972, 14.121], [1.085, 1.678, 12.868], [7.472, 4.684, 17.059], [1.735, 5.831, 13.418], [7.598, 6.144, 15.09]]}, "structure_after_r2SCAN": {"cell_angstrom": [10.5, 10.5, 28.0], "elements": "O O O O O O Si O O O O Si O Si O O O O O O Si Si O O O Si O O Si Si O O Si O O O Si Si O O O Si O Si O Si O O O O O Si Si Si O O Si Si O Si O Si O Si O O O Si O O O Si O Hf Hf O O Hf O Hf Hf O O Hf O O Hf O O O O O Hf Hf Hf O O O O O O Hf O Hf O O O Hf O Hf O Hf Hf Hf O O Hf O O O O O O Hf O O O O O O O O Hf O O O Hf Hf O O Hf Hf O O O Li Li O Li O Li O O Th Li Li O O Th", "tags": "011100101001001010101011100101000010110010110100011001110010010011011101122211221122222221111111222122221222111221111121211112221121122121222111111111111111111", "positions_angstrom": [[5.513, 0.102, 5.571], [9.841, 0.633, 9.904], [10.3, 6.5, 12.13], [6.007, 7.093, 10.499], [1.048, 9.253, 6.335], [4.401, 6.578, 8.459], [4.316, 3.482, 9.674], [0.268, 1.223, 5.53], [6.632, 2.45, 11.908], [9.171, 1.807, 7.516], [7.974, 6.078, 5.402], [3.429, 0.938, 14.754], [6.774, 4.021, 6.38], [9.333, 6.546, 8.144], [6.572, 0.35, 10.004], [2.059, 8.61, 8.648], [10.026, 8.744, 10.709], [5.366, 3.629, 8.462], [9.219, 6.523, 9.75], [2.837, 3.448, 9.022], [5.034, 7.738, 9.394], [8.251, 4.642, 6.18], [4.483, 4.515, 10.888], [8.032, 7.641, 11.996], [9.408, -0.213, 15.307], [6.03, 10.327, 8.585], [4.247, 4.987, 6.417], [4.315, 10.063, 14.434], [10.263, 1.562, 8.669], [2.394, 8.605, 10.217], [8.074, 7.434, 7.589], [4.642, 2.486, 6.163], [9.298, 1.867, 5.896], [9.106, 3.44, 5.458], [1.744, 9.986, 10.795], [2.879, 0.58, 6.07], [5.875, 1.301, 11.109], [1.338, 6.021, 11.808], [4.71, 0.629, 8.044], [7.489, 8.835, 5.475], [6.943, -0.201, 14.134], [4.408, 0.924, 6.454], [2.037, 7.325, 11.124], [5.552, 9.851, 13.417], [7.22, 0.104, 7.532], [7.846, 0.18, 15.415], [5.75, 8.758, 8.348], [9.016, 5.047, 7.57], [2.831, 7.26, 6.514], [4.012, 2.198, 13.916], [5.202, 0.251, 12.137], [1.318, 0.357, 6.45], [1.547, 7.996, 7.241], [1.558, 3.379, 10.108], [0.244, 3.003, 9.231], [1.847, 2.355, 11.29], [7.268, 7.373, 6.155], [4.265, 6.544, 6.837], [5.611, 8.321, 12.877], [5.257, 3.793, 6.849], [1.049, 0.831, 7.987], [6.466, 7.22, 12.034], [5.643, 7.14, 6.195], [7.098, 10.354, 5.92], [4.565, 1.998, 10.411], [4.011, 8.681, 10.249], [0.276, 7.023, 7.523], [0.077, 10.237, 11.038], [6.415, 5.834, 12.862], [1.327, 4.879, 10.699], [8.124, 0.929, 5.258], [9.367, 7.358, 11.121], [0.468, 7.192, 17.45], [0.803, 1.423, 22.128], [0.803, 6.678, 22.126], [6.056, 2.576, 22.55], [0.756, 2.061, 16.97], [6.208, 3.146, 16.762], [9.557, 7.828, 22.551], [9.554, 9.263, 21.022], [0.702, 0.559, 18.439], [0.908, 9.723, 16.925], [2.548, 7.825, 22.552], [7.803, 6.679, 22.131], [7.803, 0.174, 20.542], [4.302, 0.174, 20.54], [2.553, 4.012, 21.03], [6.054, 7.827, 22.559], [9.554, 5.385, 22.5], [5.956, 1.522, 18.162], [6.243, 3.981, 14.885], [2.619, 6.721, 18.738], [5.989, 8.084, 17.219], [2.521, 8.168, 17.282], [7.718, 0.426, 18.474], [9.627, 4.63, 18.83], [7.807, 2.9, 20.735], [4.303, 5.425, 20.544], [0.806, 5.416, 20.547], [7.525, 9.655, 16.727], [0.805, 2.891, 20.737], [4.303, 6.676, 22.131], [6.05, 0.136, 22.496], [2.552, 9.261, 21.021], [1.497, 4.782, 16.577], [0.803, 8.14, 20.728], [2.556, 5.383, 22.501], [6.055, 4.016, 21.025], [2.228, 7.579, 15.381], [4.249, 0.318, 18.376], [6.022, 6.699, 18.683], [6.053, 9.264, 21.027], [9.557, 4.014, 21.029], [7.751, 5.536, 18.496], [4.269, 6.88, 16.893], [6.346, 7.4, 15.391], [2.528, 2.949, 17.19], [6.085, 9.525, 18.92], [2.551, 2.573, 22.558], [3.71, 1.38, 16.354], [4.304, 2.899, 20.74], [7.536, 1.615, 16.085], [2.531, 4.183, 18.883], [4.322, 5.526, 18.385], [4.303, 9.332, 17.043], [9.552, 0.133, 22.495], [4.304, 8.147, 20.742], [0.803, 0.166, 20.543], [6.123, 4.2, 18.817], [9.449, 9.5, 18.755], [7.802, 5.426, 20.547], [2.606, 1.564, 18.676], [9.617, 8.594, 16.757], [9.554, 2.575, 22.555], [6.051, 5.385, 22.499], [4.344, 3.998, 16.96], [7.804, 1.43, 22.124], [0.957, 5.545, 18.435], [7.802, 8.147, 20.74], [2.552, 0.131, 22.493], [4.302, 1.426, 22.126], [0.881, 6.074, 15.006], [2.533, 9.542, 18.92], [8.187, 7.121, 17.322], [9.829, 7.49, 15.051], [9.561, 3.034, 17.313], [0.533, 0.8, 15.63], [10.378, 0.231, 12.504], [2.98, 0.986, 10.926], [9.793, 4.868, 14.766], [4.182, 7.444, 14.988], [9.332, 1.545, 18.545], [1.887, 0.712, 14.43], [5.147, 3.818, 12.911], [0.26, 9.722, 13.95], [1.121, 1.607, 12.853], [7.788, 4.38, 16.861], [1.909, 5.648, 13.278], [7.898, 5.852, 14.893]]}, "run_times": ["melt and quench of 2 cells with the learned potential PET-MAD, 64 runs (159 atoms): 2,558 to 6,768 s each on 4 vCPUs (AMD EPYC, Intel Xeon).", "r²SCAN relaxation, 128 runs (159 atoms): 116 to 1,027 s each on 16 vCPUs (AMD EPYC, Intel Xeon).", "HSE06 single point, 4 runs (159 atoms): 545 to 753 s each on 16 vCPUs (Intel Xeon)."]}